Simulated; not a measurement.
{"formula": "Cs4BeH6", "space_group": "Cm", "property": "relaxed structure and formation energy", "method": {"name": "r²SCAN+rVV10", "program": "dft"}, "notes": ["The hull is built from a list of measured and predicted phases of these elements, in the same method. Most of those were relaxed by a learned potential and then loosely by DFT, which in a few left the potential's cell as it was.", "The formation energy leaves out zero-point energy, which matters with so much hydrogen.", "A label such as Cs1 counts that element's sites, in the structure's order.", "The formation energy is relative to bcc Cs, hcp Be and H₂ molecules.", "Our list of phases has no other structure of this formula, so none was compared.", "The gap in r²SCAN+rVV10 is typically 20 to 30% too narrow, by our tests."], "values": {"formation_energy_eV_per_atom": -0.31, "energy_above_hull_meV_per_atom": 60, "cohesive_energy_eV_per_atom": 2.22, "band_gap_eV": 3.37, "gap_is_direct": false, "least_direct_gap_eV": 3.41, "density_g_per_cm3": 3.4, "volume_Å3_per_atom": 24.28, "magnetic_order": "none", "dimensions_of_bonding": 3, "is_polar": true, "nearest_neighbours_Å": {"Be–H": 1.46, "Cs–H": 2.89}, "neighbours": {"Cs1": "5 H at 2.94 to 3.31 Å", "Cs2": "7 H at 2.99 to 3.27 Å", "Cs3": "9 H at 3.04 to 3.37 Å", "Cs4": "6 H at 2.89 to 3.13 Å", "Be": "4 H (1 at 1.46, 2 at 1.47 and 1 at 1.48 Å) [BeH₄ tetrahedron]", "H1 and H2": "5 Cs at 2.89 to 3.14 Å", "H3 and H5": "1 Be at 1.46 to 1.47 Å and 4 Cs at 2.94 to 3.37 Å", "H4": "1 Be at 1.48 Å and 5 Cs (3 at 3.13, 1 at 3.27 and 1 at 3.31 Å)"}, "shortest_distances_of_other_pairs_Å": {"Cs–Be": 3.23, "Cs–Cs": 3.87}, "lowest_mixture_of_other_formulas": [{"formula": "Cs2BeH4", "space_group": "Pnma", "share_of_atoms": 0.636, "formation_energy_eV_per_atom": -0.409, "structure_is_by_analogy": true}, {"formula": "CsH", "space_group": "Pm-3m", "share_of_atoms": 0.364, "formation_energy_eV_per_atom": -0.3, "structure_is_from": "the Materials Project"}], "energy_above_that_mixture_meV_per_atom": 60}, "structure": {"cell": {"a": 11.535, "b": 5.872, "c": 8.925, "beta": 117.92}, "sites": [["Cs", "2a", 0, 0, 0], ["Cs", "2a", 0.2098, 0, 0.739], ["Cs", "2a", 0.4409, 0, 0.5093], ["Cs", "2a", 0.7587, 0, 0.1884], ["Be", "2a", 0.7518, 0, 0.5462], ["H", "2a", 0.2904, 0, 0.1134], ["H", "2a", 0.51, 0, 0.8829], ["H", "2a", 0.7393, 0, 0.7012], ["H", "2a", 0.8911, 0, 0.5847], ["H", "4b", 0.1871, 0.2969, 0.4454]], "relaxed_in": "r²SCAN+rVV10", "before_relaxation": {"source": "a calculated one from the Alexandria database", "space_group": "Cc", "cell": {"a": 14.111, "b": 6.218, "c": 14.879, "beta": 112.13}, "sites": [["Cs", "4a", 0, 0.2187, 0], ["Cs", "4a", 0.0604, 0.2661, 0.3245], ["Cs", "4a", 0.215, 0.2345, 0.7621], ["Cs", "4a", 0.3274, 0.2592, 0.1252], ["Be", "4a", 0.274, 0.2285, 0.5214], ["H", "4a", 0.0211, 0.2345, 0.8039], ["H", "4a", 0.1618, 0.2711, 0.1939], ["H", "4a", 0.1772, 0.1956, 0.5367], ["H", "4a", 0.272, 0.4268, 0.4667], ["H", "4a", 0.2919, 0.0499, 0.4644], ["H", "4a", 0.3592, 0.2388, 0.6173]]}}, "notes_on_the_results": {"notes": ["DFT reaches this structure both by itself and after a learned potential has taken the relaxation's first steps. No distortion of lower symmetry was looked for, except any that an order of spins or orbitals brings, so the crystal may be unstable against one.", "The crystal's relaxation began in space group Cc with 22 atoms in the primitive cell, and ended within 0.03 Å of the higher symmetry of space group Cm.", "The CsH in the mixture lies 7 meV per atom below a measured form, which is in space group Fm-3m (COD 9008622).", "No moments survive from a start with parallel spins.", "The band gap is indirect, from a point near k = (0.04, 0.49, −0.02) to the zone-boundary point k = (0.5, 0.5, −0.5). The least direct gap lies at the zone-boundary point k = (0.5, 0.5, −0.5). Here k is in the reciprocal axes of the conventional cell."], "on_the_method": {"known_error": "On compounds with a large volume per atom in our tests, it missed measured formation enthalpies by 0.06 eV per atom and volumes by 1.7% on average. Its competing phases and elements may have used any of our builds. Put on one zero, their energies agreed within 0.13 meV per atom in nine of ten, but about one magnetic run in fifty ended in another state."}}, "run_times": {"relaxation_and_ground_state": ["The learned potential PET-MAD, first guess at the structure, which DFT may not use (22 atoms): 15 s on 4 vCPUs (AMD EPYC).", "r²SCAN+rVV10 single point, 3 runs: from 11 s (11 atoms, 192 k-points) to 29 s (22 atoms, 25 k-points, spin-polarised) on 16 vCPUs (Intel Xeon), summing to 61 s.", "r²SCAN+rVV10 single point (11 atoms, 45 k-points, spin-polarised): 27 s on 4 vCPUs (Intel Xeon).", "r²SCAN+rVV10 relaxation, 6 runs: from 5 s (11 atoms, 45 k-points, 2 steps) to 29 s (22 atoms, 25 k-points, 10 steps) on 16 vCPUs, summing to 97 s.", "r²SCAN+rVV10 single point with band energies, 2 runs (11 atoms, 45 k-points): 8 s (bands at 38 k-points) and 25 s (bands at 87 k-points) on 16 vCPUs (Intel Xeon).", "r²SCAN+rVV10 single point with band energies (11 atoms, 45 k-points, bands at 15 k-points): 23 s on 4 vCPUs (Intel Xeon).", "Together these used 55 vCPU-minutes."]}}